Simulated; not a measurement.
{"material": "amorphous Sb₃₄Ge₆Se₆₀", "nominal_atomic_percent": {"Ge": 6.0, "Sb": 34.0, "Se": 60.0}, "how_its_cells_were_made": "A learned potential (a NEP) cooled 6 melts of about 100 atoms (starting temperature 1200 K) at 0.7 K/ps, under 0.3 GPa, and another, PET-MAD, annealed them. VASP, in r²SCAN+rVV10 without spin, then relaxed each glass's atoms and volume at 0 K. The melts were cooled under a load, which was chosen to bring six trial glasses near their measured densities. So fast a quench leaves more disorder than a real glass has, and the composition may really crystallise or unmix.", "cell": "Number 3 of 5. One cell's values scatter about the glass's.", "atoms_in_the_cell": {"Ge": 6, "Sb": 34, "Se": 60}, "structure": {"method": "A learned potential's quench, last relaxed in r²SCAN+rVV10 by our DFT code.", "cubic_cell_side_angstrom": 14.509, "positions_angstrom": {"Ge": [[3.29, 12.47, 6.77], [9.51, 1.17, 2.9], [2.6, 3.78, 9.67], [2.19, 7.52, 8.52], [4.11, 11.75, 3.02], [9.77, 8.31, 2.02]], "Sb": [[10.31, 4.32, 6.89], [7.93, 6.32, 13.97], [7.29, 6.88, 3.95], [13.52, 6.36, 3.9], [10.89, 12.84, 12.03], [4.29, 6.05, 12.18], [4.71, 3.96, 2.49], [4.2, 10.61, 9.86], [3.88, 12.11, 13.61], [3.09, 0.91, 0.59], [13.91, 5.19, 14.13], [10.35, 3.34, 14.31], [6.6, 6.05, 8.14], [7.09, 0.85, 14.42], [6.72, 1.34, 4.77], [11.76, 5.4, 10.2], [5.89, 9.42, 1.12], [0.0, 12.04, 9.14], [10.2, 0.34, 6.87], [14.23, 9.9, 5.94], [12.83, 0.02, 2.31], [10.72, 11.35, 3.65], [11.81, 8.21, 12.54], [0.01, 11.74, 13.44], [8.48, 1.86, 11.03], [1.02, 3.17, 2.95], [7.98, 12.24, 9.44], [0.66, 1.31, 7.73], [9.34, 12.19, 1.29], [3.52, 4.95, 5.93], [11.44, 9.77, 8.18], [1.85, 9.29, 1.64], [6.84, 9.8, 6.66], [1.99, 0.59, 11.4]], "Se": [[2.82, 10.23, 6.72], [11.69, 2.28, 7.77], [8.04, 14.07, 12.34], [1.89, 11.89, 2.19], [8.28, 13.88, 3.82], [1.46, 3.18, 11.64], [11.39, 11.65, 14.28], [3.33, 2.37, 4.08], [4.49, 9.41, 3.39], [8.85, 11.45, 7.05], [14.31, 4.09, 5.02], [7.28, 3.11, 13.26], [5.68, 11.21, 11.98], [1.1, 13.52, 6.59], [9.79, 14.27, 9.43], [3.11, 1.79, 8.42], [12.32, 12.25, 7.74], [12.09, 6.05, 7.69], [3.6, 9.26, 14.2], [3.6, 6.04, 3.54], [10.01, 7.17, 10.95], [3.02, 7.88, 10.84], [9.46, 10.88, 11.08], [11.53, 1.59, 4.01], [7.95, 2.95, 3.1], [8.86, 4.57, 9.02], [6.55, 9.44, 9.22], [9.01, 8.69, 14.28], [4.26, 7.26, 7.02], [4.84, 4.4, 10.2], [10.87, 2.32, 11.97], [9.9, 0.73, 0.58], [0.88, 0.53, 13.8], [13.03, 11.25, 11.3], [11.85, 9.32, 2.3], [1.2, 5.22, 8.51], [0.05, 9.29, 14.19], [13.67, 6.97, 11.2], [4.57, 13.05, 8.66], [12.87, 2.96, 0.53], [4.62, 13.14, 4.88], [4.58, 0.36, 13.02], [0.9, 7.78, 4.98], [0.63, 0.61, 3.28], [6.01, 6.63, 1.23], [1.98, 11.93, 11.64], [9.54, 6.1, 2.86], [14.04, 9.13, 8.48], [11.7, 9.04, 5.71], [8.03, 9.39, 3.32], [3.3, 3.51, 0.31], [11.65, 6.37, 14.43], [14.15, 0.22, 9.99], [13.13, 12.34, 3.65], [0.51, 6.23, 1.75], [6.06, 4.27, 6.25], [5.75, 12.36, 1.43], [6.57, 7.22, 11.94], [8.04, 1.76, 6.94], [8.29, 7.57, 6.54]]}}, "density": {"method": "The volume that VASP's r²SCAN+rVV10 gave after the learned potential's quench.", "known_error": "It was about 4% under the measured density in 32 chalcogenide glasses and films.", "g_per_cm3": 5.06}, "thermal_conductivity": {"method": "Calculated by the harmonic theory of Allen and Feldman, in r²SCAN+rVV10 without spin, by our plane-wave PAW DFT code. That relaxed the cell's atoms again at its volume, to 0.003 eV/Å, and found its force constants by perturbation theory, at 300 eV and Γ. They were interpolated to 4×4×4 wavevectors, with the long-ranged forces of the Born charges. A mode's diffusivity sums its couplings to the others by the heat flux, and we gave that sum's delta function a Gaussian's standard deviation of 0.34 meV, which is four spacings of the lower half of the modes. The modes have Bose–Einstein statistics, and the structure is frozen at every temperature. Anharmonicity, the long free paths of sound waves, any electrons' heat and a film's interfaces are left out.", "known_error": "It usually reads low, and it failed its check on changes. For about 35 chalcogenide glasses and films at room temperature, it gave a median of about 0.75 of the measured value, and 0.6 to 1.15 for eight in ten. Most bulk selenides read about 0.7, as did Ge₂Sb₂Te₅, the best-measured film, while one laboratory's films and two Te-rich glasses mostly read high. It followed the changes among bulk Ge–Ga–Se glasses, but among like tellurides it did worse than assuming none. Other temperatures are unchecked, and many such glasses soften or crystallise below 600 K.", "at_300_k_w_per_m_k": 0.171, "along_x_y_and_z_at_300_k_w_per_m_k": [0.158, 0.176, 0.178], "by_temperature_w_per_m_k": {"100 K": 0.153, "150 K": 0.163, "200 K": 0.167, "250 K": 0.169, "300 K": 0.171, "400 K": 0.172, "500 K": 0.172, "600 K": 0.173}}, "dielectric_response": {"method": "Perturbation theory in r²SCAN+rVV10 by our DFT code, on one shifted k-point, with the ions' part from the harmonic modes at Γ. One soft mode can dominate that part in a cell.", "known_error": "These weren't checked against measurements, and defect levels in a quenched cell's gap can inflate them. In 99 chalcogenide cells the electronic constant was a median 6% above that of a method in VASP, and the static one 9%. In this cell, the program warned that the k-points may be too few for this response.", "electronic_dielectric_constant": 10.3, "static_dielectric_constant": 24.3, "mean_born_charges_e": {"Ge": 2.5, "Sb": 2.96, "Se": -1.93}}, "notes_on_the_results": {"remarks": ["One melt gave no relaxation. The relaxation stalled."]}, "run_times": ["r²SCAN+rVV10 relaxation, perturbation theory with a field and Allen–Feldman sums in our DFT code (100 atoms): 1,059 s on 16 vCPUs (AMD EPYC)."]}